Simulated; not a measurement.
{"formula": "Al3C", "space_group": "R-3m", "property": "Bader charges", "method": {"name": "r²SCAN, with Bader's analysis of the density", "program": "our DFT code", "known_error": "In our tests on over 100 crystals, our DFT code's and VASP's mean charges of an element differed by 0.01 e in the median, and by about 0.3 e at most, in perchlorates, where our DFT code's match a calculation with all the electrons."}, "notes": ["Sites are numbered by element in the order of the structure's list, and are given only where an element's atoms differ by 0.05 e or more.", "A Bader charge is not an oxidation state: in a salt it's usually smaller, and in an alloy it also counts how the atoms share the space.", "Our own script averages the atoms' charges, and gives any maximum of the density on a bond between two like atoms of a non-metal or metalloid to those atoms.", "Electrons between the atoms, as in an electride, count as an atom's unless the density has a maximum there."], "values": {"mean_charges_e": {"Al": 1.08, "C": -3.23}, "charges_of_unlike_sites_e": {"Al1": -0.36, "Al2": 1.79}, "mean_basin_volumes_Å3": {"Al": 11.8, "C": 17.8}}, "structure": {"cell": {"a": 3.049, "c": 19.886}, "sites": [["Al", "3a", 0, 0, 0], ["Al", "6c", 0, 0, 0.219], ["C", "3b", 0, 0, 0.5]], "relaxed_in": "r²SCAN", "starting_structure": "a calculated one from the Alexandria database"}, "ground_state": {"method": "r²SCAN", "program": "our DFT code", "energy_above_hull_meV_per_atom": 119, "magnetic_order": "none"}, "run_times": {"this_property": ["Our DFT code, r²SCAN single point with Bader charges (4 atoms, 4,624 k-points): 11 s on 4 vCPUs (AMD EPYC)."]}}